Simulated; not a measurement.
{"formula": "TaMo2B4", "space_group": "Immm", "property": "plasma frequency and Fermi velocity", "method": {"name": "r²SCAN", "program": "The DFT code and BoltzTraP2 26.3.1", "known_error": "In our tests on 28 metals, its plasma frequencies missed the measured ones by 13% in the median and were mostly too high, most of all in the magnets Fe and FeSn, at 1.7 and 2.6 times the measured."}, "notes": ["BoltzTraP2 interpolated the bands from 484 irreducible k-points. The sums over the Fermi surface are at 300 K, without spin–orbit coupling. The plasma frequency is Drude's, unscreened. All electrons are taken to have one mean free path λ, which isn't calculated. Correlations that make electrons heavier are left out."], "values": {"plasma_frequency_eV": 5.93, "rms_fermi_velocity_1e5_m_per_s": 6.31, "resistivity_times_mean_free_path_1e-16_ohm_m2": 9.46, "lowest_plasma_frequency_eV": 5.42, "highest_plasma_frequency_eV": 6.23, "resistivity_times_mean_free_path_along_best_axis_1e-16_ohm_m2": 8.59, "resistivity_times_mean_free_path_along_worst_axis_1e-16_ohm_m2": 11.3}, "structure": {"cell": {"a": 3.086, "b": 3.192, "c": 13.914}, "sites": [["Ta", "2a", 0, 0, 0], ["Mo", "4j", 0.5, 0, 0.1853], ["B", "4i", 0, 0, 0.4344], ["B", "4j", 0.5, 0, 0.3658]], "relaxed_in": "r²SCAN", "starting_structure": "a calculated one, made by putting other elements into a structure from the Materials Project or the Crystallography Open Database and relaxing it with the learned potential PET-OMat"}, "ground_state": {"method": "r²SCAN", "program": "dft", "energy_above_hull_meV_per_atom": 17, "magnetic_order": "none"}, "notes_on_the_results": {"notes": ["The plasma frequency is 6.23 eV along a, 6.11 along b and 5.42 along c, with a root mean square of 5.93. On their own k-mesh, these sums have 0.33 states per eV and atom at the Fermi level.", "The resistivity times λ is 8.59 × 10⁻¹⁶ Ω m² along a, 8.89 along b and 11.3 along c, with a harmonic mean of 9.46."]}, "run_times": {"this_property": ["r²SCAN single point with band energies, 2 runs (7 atoms, 675 k-points): 13 s (bands at 192 k-points) and 14 s (bands at 320 k-points) on 4 vCPUs (AMD EPYC).", "r²SCAN single point with band energies (7 atoms, 675 k-points, bands at 484 k-points): 8 s on 16 vCPUs (AMD EPYC).", "BoltzTraP2, band interpolation and Boltzmann transport, 2 runs (7 atoms): 11 s (4 bands, 192 irreducible k-points) and 15 s (5 bands, 484 irreducible k-points) on 4 vCPUs (AMD EPYC).", "Together these used 5.7 vCPU-minutes."]}}